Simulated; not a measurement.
{"formula": "Ir2CuSn4", "space_group": "R-3m", "property": "electric field gradients and quadrupole couplings", "method": {"name": "r²SCAN", "program": "dft", "known_error": "These runs use's own PAW data, which differ from the ground state's."}, "notes": ["The gradients are for atoms at rest. Vzz is the tensor's principal value of largest size. A coupling is the size of eQVzz/h, for the isotope's tabulated quadrupole moment Q (Stone, IAEA, INDC(NDS)-0833, 2021). A site's number counts its element's sites in the structure's order.", "Spin–orbit coupling is left out, which can move the gradients at and beside Ir and Sn. In our tests it moved some heavy elements' by next to nothing, and Bi's in Bi₂Se₃ by over half."], "caution": "Some of these results are doubtful; see the notes after them.", "structure": {"cell": {"a": 4.247, "c": 27.265}, "sites": [["Ir", "6c", 0, 0, 0.0953], ["Cu", "3a", 0, 0, 0], ["Sn", "6c", 0, 0, 0.1996], ["Sn", "6c", 0, 0, 0.3828]], "relaxed_in": "r²SCAN", "starting_structure": "a calculated one from the Alexandria database"}, "values": {"sites": {"Ir": {"Vzz_1e21_V_per_m2": -11.8, "asymmetry": 0.0, "Vzz_axis": "along c (along its bonds to Cu and Sn)", "isotope": "191Ir", "quadrupole_coupling_size_MHz": 233, "highest_NQR_line_MHz": 116}, "Cu": {"Vzz_1e21_V_per_m2": -7.76, "asymmetry": 0.0, "isotope": "63Cu", "quadrupole_coupling_size_MHz": 41.3, "highest_NQR_line_MHz": 20.6}, "Sn1": {"Vzz_1e21_V_per_m2": 2.74, "asymmetry": 0.0}, "Sn2": {"Vzz_1e21_V_per_m2": 13.7, "asymmetry": 0.0}}}, "ground_state": {"method": "r²SCAN", "program": "dft", "energy_above_hull_meV_per_atom": 64, "magnetic_order": "none"}, "notes_on_the_results": {"notes": ["By Löwdin's projections in the DFT code, Ir's d orbitals hold 8.27 electrons, and dxy + dx²−y² − (dxz + dyz)/2 − dz² is +0.04, with z along the axis of Vzz. These counts move charge from anions to cations, so they compare only between sites with like neighbours, and to about 0.03 electron. A positive imbalance makes Vzz more positive, but uneven p orbitals, which aren't counted, often outweigh it.", "The gradient at Ir is less sure than the known error says.", "At Cu, Sn1 and Sn2, a coarser mesh of k-points may change the gradient by up to a quarter, or by 0.04 × 10²¹ V/m² where it is small."]}, "run_times": {"this_property": ["r²SCAN single point with electric field gradients (7 atoms, 3,267 k-points): 45 s on 4 vCPUs (Intel Xeon).", "r²SCAN single point with electric field gradients on a coarser k-mesh as a check (7 atoms, 1,350 k-points): 38 s on 4 vCPUs (Intel Xeon).", "r²SCAN single point (7 atoms, 722 k-points): 24 s on 4 vCPUs (Intel Xeon).", "Together these used 7.1 vCPU-minutes."]}}